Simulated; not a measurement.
{"formula": "K4Pa3TaN8", "space_group": "R-3m", "property": "relaxed structure and formation energy", "method": {"name": "r²SCAN", "program": "dft", "known_error": "On compounds of Pa to Cm in our tests, with or without rVV10, it missed over 50 measured formation enthalpies by 0.07 to 0.08 eV per atom and 147 volumes by 2.2% on average. Its competing phases and elements may have used any of our builds. Put on one zero, their energies agreed within 0.13 meV per atom in nine of ten, but about one magnetic run in fifty ended in another state."}, "notes": ["A learned potential took the relaxation's first steps, and DFT finished it. No distortion of lower symmetry was looked for, except any that an order of spins or orbitals brings, so the crystal may be unstable against one.", "The values with spin–orbit coupling rest on a further run, with no atom moved. All the others leave it out. With Pa to Cm we haven't tested the coupling's effect on the formation energy against measurement, and it can differ much between functionals and between programs.", "The hull is built from a list of measured and predicted phases of these elements, in the same method. Most of those were relaxed by a learned potential and then loosely by DFT, which in a few left the potential's cell as it was.", "In our tests the cohesive energies of 22 transition metals missed by 0.4 eV per atom on average, and a compound carries its elements' errors in proportion.", "In our tests the cohesive energies of Th to Cm missed by up to 1 eV per atom.", "A label such as K1 counts that element's sites, in the structure's order.", "The formation energy is relative to bcc K, tetragonal Pa, bcc Ta and N₂ molecules.", "Our list of phases has no other structure of this formula, so none was compared.", "Few compounds of Pa have been made, so a missing competing phase is likelier than usual.", "Protactinium has no stable isotope, so this crystal is radioactive.", "The gap in r²SCAN is typically 20 to 30% too narrow, by our tests.", "With spin–orbit coupling a gap in r²SCAN is usually too narrow, so it needn't be nearer the real one than the gap without."], "caution": "Some of these results are doubtful; see the notes after them.", "structure": {"cell": {"a": 6.965, "c": 19.159}, "sites": [["K", "3a", 0, 0, 0], ["K", "9e", 0.5, 0, 0], ["Pa", "9d", 0.5, 0, 0.5], ["Ta", "3b", 0, 0, 0.5], ["N", "6c", 0, 0, 0.2217], ["N", "18h", 0.1579, 0.8421, 0.5547]], "relaxed_in": "r²SCAN", "before_relaxation": {"source": "a calculated one from the Alexandria database", "space_group": "R-3m", "cell": {"a": 7.001, "c": 19.282}, "sites": [["K", "3a", 0, 0, 0], ["K", "9e", 0.5, 0, 0], ["Pa", "9d", 0.5, 0, 0.5], ["Ta", "3b", 0, 0, 0.5], ["N", "6c", 0, 0, 0.2212], ["N", "18h", 0.1585, 0.8415, 0.5544]]}}, "values": {"formation_energy_eV_per_atom": -1.272, "energy_above_hull_meV_per_atom": 65, "cohesive_energy_eV_per_atom": 5.57, "band_gap_eV": 1.78, "density_g_per_cm3": 7.07, "volume_Å3_per_atom": 16.77, "magnetic_order": "none", "formation_energy_with_spin_orbit_eV_per_atom": -1.29, "band_gap_with_spin_orbit_eV": 1.37, "dimensions_of_bonding": 3, "is_polar": false, "nearest_neighbours_Å": {"Ta–N": 2.17, "Pa–N": 2.27, "K–N": 2.91}, "neighbours": {"K1": "6 N at 3.01 Å", "K2": "6 N (4 at 2.91 and 2 at 2.94 Å)", "Pa": "6 N (2 at 2.27 and 4 at 2.32 Å), 4 Pa at 3.48 Å and 2 Ta at 3.48 Å [PaN₆ octahedron, angles 75 to 105°]", "Ta": "6 N at 2.17 Å and 6 Pa at 3.48 Å [TaN₆ octahedron, angles 81 to 99°]", "N1": "3 Pa at 2.27 Å and 3 K at 2.94 Å", "N2": "1 Ta at 2.17 Å, 2 Pa at 2.32 Å and 3 K (2 at 2.91 and 1 at 3.01 Å)"}, "shortest_distances_of_other_pairs_Å": {"K–K": 3.48, "K–Pa": 3.77, "K–Ta": 3.77}, "lowest_mixture_of_other_formulas": [{"formula": "KPaN2", "space_group": "R-3m", "share_of_atoms": 0.75, "formation_energy_eV_per_atom": -1.409, "structure_is_from": "Alexandria"}, {"formula": "KTaN2", "space_group": "Pbca", "share_of_atoms": 0.25, "formation_energy_eV_per_atom": -1.119, "structure_is_from": "the Materials Project"}], "energy_above_that_mixture_meV_per_atom": 65}, "notes_on_the_results": {"notes": ["Through its 6 N, Pa shares edges with 4 Pa and 2 Ta. Through its 6 N, Ta shares edges with 6 Pa. That count leaves out K.", "No moments survive from a start with parallel spins.", "Whether the band gap is direct is left open, since the calculated cell is nearly 4 copies of a smaller one, whose bands it folds together."]}, "run_times": {"relaxation_and_ground_state": ["The learned potential PET-MAD, first guess at the structure, which DFT may not use (16 atoms): 11 s on 4 vCPUs (AMD EPYC).", "r²SCAN single point, 3 runs (16 atoms): from 7 s (25 k-points) to 20 s (162 k-points) on 4 vCPUs, summing to 37 s.", "r²SCAN relaxation (16 atoms, 50 k-points, 6 steps): 18 s on 4 vCPUs (Intel Xeon).", "r²SCAN single point with band energies, 2 runs (16 atoms, 50 k-points): 8 s (bands at 11 k-points) and 18 s (bands at 33 k-points) on 4 vCPUs (Intel Xeon).", "r²SCAN+SOC single point with band energies, 2 runs (16 atoms, 25 k-points): 10 s (bands at 10 k-points) and 17 s (with a search for the band edges over many further k-points) on 16 vCPUs (Intel Xeon).", "Together these used 13 vCPU-minutes."]}}